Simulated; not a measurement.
{"formula": "CrBON", "space_group": "Pmc2_1", "property": "electric field gradients and quadrupole couplings", "method": {"name": "r²SCAN", "program": "dft", "known_error": "In our tests on 74 crystals, none a known magnet or with a U, 83 quadrupole couplings lay typically 10% from the measured ones, but small ones can be far off, and in four salts with nearly degenerate d orbitals Fe's Mössbauer splittings were mostly 1.6 to 3 times too large."}, "notes": ["The gradients are for atoms at rest. Vzz is the tensor's principal value of largest size. A coupling is the size of eQVzz/h, for the isotope's tabulated quadrupole moment Q (Stone, IAEA, INDC(NDS)-0833, 2021).", "The gradients are those of the magnetic state, whose order, uneven filling of the orbitals or slight distortion can give a site a gradient or an asymmetry that the structure's symmetry forbids. Where it makes a site's atoms differ, the largest is given. An NQR line leaves out the hyperfine field of that order, which would split it.", "The remaining notes are on the crystal's structure and ground state.", "r²SCAN can choose the wrong magnetic order, or give one to a crystal that really has none."], "caution": "Some of these results are doubtful; see the notes after them.", "structure": {"cell": {"a": 2.653, "b": 5.465, "c": 4.601}, "sites": [["Cr", "2a", 0, 0.1144, 0], ["B", "2b", 0.5, 0.3907, 0.4247], ["O", "2a", 0, 0.255, 0.5251], ["N", "2b", 0.5, 0.3708, 0.0893]], "relaxed_in": "r²SCAN", "starting_structure": "a calculated one from the Open Quantum Materials Database"}, "values": {"sites": {"Cr": {"Vzz_1e21_V_per_m2": -1.37, "asymmetry": 0.04, "isotope": "53Cr", "quadrupole_coupling_size_MHz": 4.97, "highest_NQR_line_MHz": 2.49}, "B": {"Vzz_1e21_V_per_m2": -1.59, "asymmetry": 0.22, "Vzz_axis": "at 27° to its shortest bond (to N)", "isotope": "11B", "quadrupole_coupling_size_MHz": 1.56, "highest_NQR_line_MHz": 0.786}, "O": {"Vzz_1e21_V_per_m2": -8.54, "asymmetry": 0.69, "isotope": "17O", "quadrupole_coupling_size_MHz": 5.29, "highest_NQR_line_MHz": 1.47}, "N": {"Vzz_1e21_V_per_m2": -1.14, "asymmetry": 0.87, "isotope": "14N", "quadrupole_coupling_size_MHz": 0.563, "highest_NQR_line_MHz": 0.545}}}, "ground_state": {"method": "r²SCAN", "program": "dft", "energy_above_hull_meV_per_atom": 549, "magnetic_order": "antiferromagnetic"}, "notes_on_the_results": {"notes": ["By Löwdin's projections, B's p orbital along the axis of Vzz holds 0.72 electrons, and the two across it 0.57 each on average. These counts move charge from anions to cations, so they compare only between sites with like neighbours, and to about 0.03 electron. In our tests an imbalance of under 0.2 electron followed the gradient poorly.", "Where the asymmetry is near 1, Vzz's sign and axis say little.", "The remaining notes are on the crystal's structure and ground state.", "Another structure of this formula, one from OQMD in space group Pmc2_1 too but with its atoms arranged differently, lies 227 meV per atom below the crystal.", "Without a U, the gap in r²SCAN of a compound with moments on an open d shell can be several times too narrow."]}, "run_times": {"this_property": ["r²SCAN single point with electric field gradients (16 atoms, 294 k-points, spin-polarised): 18 s on 16 vCPUs (AMD EPYC).", "r²SCAN single point (16 atoms, 294 k-points, spin-polarised): 20 s on 16 vCPUs (AMD EPYC).", "Together these used 10 vCPU-minutes."]}}